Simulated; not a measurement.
{"series": "Ta(CH3)3Cl2* → Ta(CH3)3Cl* + Cl* on Al₃Ta(110)", "what_changes": "the layer that covers the face", "about": "These values are gathered from the members' own records, and the series may have further members that aren't given here. A pair of members is compared in the methods that have both. The methods disagree on it if two put it in opposite orders, each by more than any stated margin, and it's otherwise too close to tell if one is within that margin. Signs are counted likewise. A percentage is null where the mean size is within the margin. Agreement between methods doesn't show that they're right.", "quantities": [{"quantity": "the top above the free molecule, in eV", "methods_and_checks": ["Plane-wave PAW DFT. rev-vdW-DF2 made the structures and vibrations, from starts that learned potentials proposed, and r²SCAN+rVV10, optB88-vdW and RPBE are single points on those structures. optB88-vdW is close kin to rev-vdW-DF2, so their agreement shows little. RPBE has no dispersion, so it binds large fragments too weakly, to the slab and to each other. A star marks what is adsorbed. Energies are electronic, with no zero-point energy unless they say so. PET-MAD ran with D3 dispersion. A covered cell keeps its whole layer, and no barrier to getting through that is counted. Against 15 barriers of small molecules on Ru, Rh, Ir and NiAl, derived from measurements (three are those of functionals that match molecular beams, one of them RPBE), the mean absolute error was 0.41 eV (46% of the mean size) in rev-vdW-DF2, 0.50 (55%) in r²SCAN+rVV10, 0.35 (39%) in optB88-vdW and 0.16 (18%) in RPBE. On average rev-vdW-DF2 put the 7 from the gas 0.56 eV (77%) too low, the 5 splittings on the surface 0.29 eV (31%) too low and the 3 recombinations 0.28 eV (22%) too high. In rev-vdW-DF2, 29 differences between them of over 0.2 eV (0.87 on average) were 58% off, and 86% had the right sign. So rev-vdW-DF2 missed our pass mark (0.2 eV and 25%, with differences under 50% off and 85% right in sign). RPBE met it. Trends between faces are barely tested. No measured case had a halogen, a precursor or a large ligand, or was on Mo or a silicide. That check is of clean faces. Among spectators only two values were checked, water's binding among O on Ru and CO's barrier to burning among O on Rh (with 0.44 of a layer, against the measured 0.5), and the mean absolute error was 0.18 eV (20% of the mean size) in rev-vdW-DF2, 0.33 (37%) in r²SCAN+rVV10, 0.18 (21%) in optB88-vdW and 0.27 (30%) in RPBE. These are too few for a pass."], "members": [{"member": "none", "rev-vdW-DF2": -0.31, "r²SCAN+rVV10": -0.21, "optB88-vdW": -0.43, "RPBE": 0.79}, {"member": "CH3CH(CH2)CH3*, 5 in the cell, or 3.6 a nm² (CH3CH(CH2)CH3 is isobutyl, C4H9)", "note": "Its own record lists doubts. ", "rev-vdW-DF2": 0.58, "r²SCAN+rVV10": 0.52, "optB88-vdW": 0.31, "RPBE": 2.08}, {"member": "C2H5*, 7 in the cell, or 5.0 a nm²", "note": "Its own record lists doubts. ", "rev-vdW-DF2": 0.72, "r²SCAN+rVV10": 0.61, "optB88-vdW": 0.57, "RPBE": 2.01}, {"member": "CH3*, 10 in the cell, or 7.2 a nm²", "note": "On the lowest proposed path DFT couldn't converge this step's saddle, so the barrier is only an estimate, which may be too high or too low. Its own record lists doubts. ", "rev-vdW-DF2": 1.32, "r²SCAN+rVV10": 1.14, "optB88-vdW": 1.24, "RPBE": 3.13}, {"member": "Cl*, 10 in the cell, or 7.2 a nm²", "note": "Its own record lists doubts. ", "rev-vdW-DF2": 0.0, "r²SCAN+rVV10": 0.05, "optB88-vdW": -0.19, "RPBE": 0.74}, {"member": "Al*, 24 in the cell, or 17.2 a nm²", "rev-vdW-DF2": -0.18, "r²SCAN+rVV10": -0.1, "optB88-vdW": -0.29, "RPBE": 0.97}, {"member": "H*, 24 in the cell, or 17.2 a nm²", "note": "Its own record lists doubts. ", "r²SCAN+rVV10": 0.09, "optB88-vdW": 0.03, "RPBE": 1.42}, {"member": "Ta*, 25 in the cell, or 17.9 a nm²", "note": "Its own record lists doubts.", "rev-vdW-DF2": -5.29, "r²SCAN+rVV10": -6.05, "optB88-vdW": -5.14, "RPBE": -3.37}]}]}